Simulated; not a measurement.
{"material": "HfO2 with Y on 6.25% of the cation sites, Si on 3.12% of the cation sites and compensating vacancies on 1.56% of the O sites, stress-free", "series": ["Fluorite oxides with 2 Y on cation sites, 1 Si on cation sites and 1 anion vacancy, in a cell of 32 formula units, stress-free: the host changes", "HfO2 with 2 X on cation sites, 1 Si on cation sites and 1 anion vacancy, in a cell of 32 formula units, stress-free: the element X changes", "HfO2 with 2 Y on cation sites, 1 X on cation sites and 1 anion vacancy, in a cell of 32 formula units, stress-free: the element X changes", "HfO2 with 2n Y on cation sites, n Si on cation sites and n anion vacancies, in a cell of 32 formula units, stress-free: the number n changes"], "method": "Plane-wave PAW DFT in our DFT code, with static nuclei, in a neutral periodic cell of 32 formula units, Hf29Y2SiO63. Structures were searched with the learned potential PET-MAD, which also proposed the steps, and relaxed on r²SCAN+rVV10's forces at the k-point (¼, ¼, ¼). Values in r²SCAN, PBEsol and LDA are each relaxed again in that functional, on its own lattice, and HSE06's are single points on the r²SCAN+rVV10 structures. Energies, gaps and charges are taken on four k-points that include Γ, after a search for lower electronic states, which also tries spin in the main method, and in the others if the gap is narrow. A gap is between the last filled and the first empty level there, a defect's included. The smooth cutoff is centred at 570 eV, or 510 eV in HSE06. The cell's edges are free and its angles held, but for the monoclinic phase's own. The polar phase's long axis is a, its polar and spacer layers alternate along b, and its polar axis is c. Space groups are those of the pure oxides. Each phase was tested for a plateau by relaxing its atoms further, towards 0.001 eV/Å, and then its cell if they moved, and any fall of over 0.5 meV per formula unit was kept. The cations are in one fixed quasi-random arrangement. Coordinations are Hoppe's effective ones, with their weighted bond lengths. PET-MAD tried each compensating vacancy or guest anion on each site in turn, separately in each stress-free phase. The search for the tetragonal phase leans against forms in which Hf and Zr lose their eighth bond, and of two searches for a sevenfold phase, one that keeps it whole is preferred to one that half collapses. Two cells' levels are lined up by the mean electrostatic potential at their O atoms. There is no vibrational, surface or interface energy.", "known_errors": ["The checks against measurements give mean differences, for r²SCAN+rVV10 unless another method is named. Our marks were set beforehand. A value's is in brackets, and changes between compositions or stresses have to be within 50% of their size, with 80% going the right way.", "The polar phase's lattice constants, against measured ones of HfO2 with Ce, Y or Zr and of ZrO2: 0.6% off on 16 values (mark 1%). This met our marks.", "The HSE06 gap, against a film of Hf0.5Zr0.5O2: 6% too high on 1 value (mark 10%). This met our marks.", "The tetragonal phase's energy over the monoclinic's at 0 K, against the heats of that change in hot HfO2 and ZrO2: 28% too high on 2 values (mark 30%); the change is 98% off. This missed our marks.", "Whether the dopants with which one lab found a high remanent polarisation (Y, La, Sr, Ba, Nd, Sm and Er) favour polar over monoclinic HfO2, at 6.25%, more than those with a low one (Al, Ga, In, Mg, Co and Ni): 42 of 42 pairs go the right way. This met our marks. The order within either group wasn't tested.", "Which way HfO2's phases move with more Y, Sr, Ba, Mg or Ce, against experiment: 5 of 6 go the right way. This met our marks. The wrong one is Mg's.", "Other dopants weren't checked, nor the effects of vacancies or strain.", "VASP's r²SCAN+rVV10 differs by 6% on 23 energies (of 36 meV per formula unit on average).", "In undoped crystals, on 33 energies (of 47 meV per formula unit on average), the differences from the RPA are 6% for r²SCAN+rVV10, 33% for r²SCAN, 13% for PBEsol, 35% for LDA and 50% for HSE06.", "A doped cell's stress-free phases are searched twice, the second time harder. So a lower form may remain.", "Another quasi-random arrangement of the dopants changed 84 energies between phases by 24% on average, and 28 meV per formula unit at most."], "energy_over_the_polar_phase_meV_per_formula_unit": {"monoclinic (P2₁/c)": {"r²SCAN+rVV10": -31.5, "r²SCAN": -49.3, "PBEsol": -47.5, "LDA": -35.0, "HSE06": -59.0, "methods_agree_on_the_sign": "yes"}, "antipolar orthorhombic (Pbca)": {"r²SCAN+rVV10": -10.4, "r²SCAN": -6.4, "PBEsol": -9.7, "LDA": -13.1, "HSE06": -2.8, "methods_agree_on_the_sign": "yes"}, "tetragonal (P4₂/nmc)": {"r²SCAN+rVV10": 2.7, "r²SCAN": 6.0, "PBEsol": 2.7, "LDA": -9.6, "HSE06": 5.6, "methods_agree_on_the_sign": "no"}}, "lowest_of_these": {"r²SCAN+rVV10": "monoclinic", "r²SCAN": "monoclinic", "PBEsol": "monoclinic", "LDA": "monoclinic", "HSE06": "monoclinic"}, "r²SCAN+rVV10_over_the_polar_phase_in_two_other_quasi_random_arrangements_searched_once_meV_per_formula_unit": [{"monoclinic": -18.2, "antipolar": -7.1, "tetragonal": -6.8, "Pbcn": 59.1}, {"monoclinic": -26.3, "antipolar": -5.3, "tetragonal": -7.0}], "changes": {"from": "HfO2, stress-free", "the monoclinic (P2₁/c) phase's energy over the polar phase's, in meV per formula unit": {"r²SCAN+rVV10": 12.7, "r²SCAN": 12.4, "PBEsol": 13.3, "LDA": 14.6, "HSE06": 10.3, "methods_agree_on_the_sign": "yes"}, "the antipolar orthorhombic (Pbca) phase's energy over the polar phase's, in meV per formula unit": {"r²SCAN+rVV10": 9.4, "r²SCAN": 9.6, "PBEsol": 7.0, "LDA": 5.5, "HSE06": 10.6, "methods_agree_on_the_sign": "yes"}, "the tetragonal (P4₂/nmc) phase's energy over the polar phase's, in meV per formula unit": {"r²SCAN+rVV10": -78.6, "r²SCAN": -76.7, "PBEsol": -72.6, "LDA": -77.9, "HSE06": -71.6, "methods_agree_on_the_sign": "yes"}, "the polar phase's gap, in eV": {"r²SCAN+rVV10": -0.51, "r²SCAN": -0.46, "PBEsol": -0.44, "LDA": -0.47, "HSE06": -0.55, "methods_agree_on_the_sign": "yes"}, "the polar phase's last filled and first empty levels, in eV": {"HSE06": [0.03, -0.52]}}, "phases": {"polar orthorhombic (Pca2₁)": {"search": "PET-MAD relaxed 91 starts, of which 91 kept this phase, and r²SCAN+rVV10 refined 8.", "r²SCAN+rVV10": {"a_b_c_A": [5.238, 5.037, 5.067], "volume_per_cation_site_A3": 33.43, "by_element": {"Y": {"coordination": 6.7, "bond_A": 2.257, "bader_charge_e": 2.25}, "Hf": {"coordination": 6.6, "bond_A": 2.125, "bader_charge_e": 2.73}, "Si": {"coordination": 4.0, "bond_A": 1.678, "bader_charge_e": 3.3}, "O": {"coordination": 3.2, "bond_A": 2.099, "bader_charge_e": -1.38}}, "mean_anion_shifts_from_fluorite_A": {"tetragonal_along_a": 0.339, "polar_along_c": 0.253, "antipolar_along_c": 0.246}, "rms_shift_from_the_pure_phase_A": 0.17}, "r²SCAN": {"a_b_c_A": [5.256, 5.049, 5.081]}, "PBEsol": {"a_b_c_A": [5.235, 5.035, 5.065]}, "LDA": {"a_b_c_A": [5.185, 4.993, 5.021]}, "gap_eV": {"r²SCAN+rVV10": 4.47, "r²SCAN": 4.52, "PBEsol": 3.94, "LDA": 3.9, "HSE06": 5.59}, "lowest_sites_found": [{"what": "anion vacancy", "bonded_sites": ["Hf", "Hf", "Si"], "nearest_dopant_A": 2.1}]}, "monoclinic (P2₁/c)": {"search": "PET-MAD relaxed 91 starts, of which 91 kept this phase, and r²SCAN+rVV10 refined 11.", "r²SCAN+rVV10": {"a_b_c_A": [5.305, 5.118, 5.175], "angles_deg": [90.0, 90.0, 99.3], "volume_per_cation_site_A3": 34.67, "by_element": {"Y": {"coordination": 6.5, "bond_A": 2.245, "bader_charge_e": 2.24}, "Hf": {"coordination": 6.5, "bond_A": 2.119, "bader_charge_e": 2.72}, "Si": {"coordination": 4.0, "bond_A": 1.677, "bader_charge_e": 3.3}, "O": {"coordination": 3.2, "bond_A": 2.096, "bader_charge_e": -1.38}}}, "r²SCAN": {"a_b_c_A": [5.332, 5.139, 5.177], "angles_deg": [90.0, 90.0, 99.4]}, "PBEsol": {"a_b_c_A": [5.304, 5.119, 5.175], "angles_deg": [90.0, 90.0, 99.6]}, "LDA": {"a_b_c_A": [5.248, 5.069, 5.139], "angles_deg": [90.0, 90.0, 99.5]}, "gap_eV": {"r²SCAN+rVV10": 4.44, "r²SCAN": 4.53, "PBEsol": 3.97, "LDA": 3.91, "HSE06": 5.58}, "last_filled_and_first_empty_levels'_shifts_from_the_polar_phase_eV": {"HSE06": [0.06, 0.04]}, "lowest_sites_found": [{"what": "anion vacancy", "bonded_sites": ["Hf", "Hf", "Si"], "nearest_dopant_A": 2.1}]}, "antipolar orthorhombic (Pbca)": {"search": "PET-MAD relaxed 91 starts, of which 91 kept this phase, and r²SCAN+rVV10 refined 4.", "r²SCAN+rVV10": {"a_b_c_A": [5.217, 5.014, 5.071], "volume_per_cation_site_A3": 33.16, "by_element": {"Y": {"coordination": 6.8, "bond_A": 2.267, "bader_charge_e": 2.25}, "Hf": {"coordination": 6.7, "bond_A": 2.128, "bader_charge_e": 2.73}, "Si": {"coordination": 4.0, "bond_A": 1.689, "bader_charge_e": 3.3}, "O": {"coordination": 3.3, "bond_A": 2.103, "bader_charge_e": -1.38}}}, "r²SCAN": {"a_b_c_A": [5.228, 5.031, 5.086]}, "PBEsol": {"a_b_c_A": [5.213, 5.009, 5.062]}, "LDA": {"a_b_c_A": [5.171, 4.966, 5.018]}, "gap_eV": {"r²SCAN+rVV10": 4.73, "r²SCAN": 4.74, "PBEsol": 4.21, "LDA": 4.17, "HSE06": 5.87}, "last_filled_and_first_empty_levels'_shifts_from_the_polar_phase_eV": {"HSE06": [-0.11, 0.16]}, "lowest_sites_found": [{"what": "anion vacancy", "bonded_sites": ["Hf", "Hf", "Si"], "nearest_dopant_A": 2.1}]}, "tetragonal (P4₂/nmc)": {"search": "PET-MAD relaxed 123 starts, of which 122 kept this phase, and r²SCAN+rVV10 refined 18.", "r²SCAN+rVV10": {"a_b_c_A": [5.067, 5.14, 5.066], "volume_per_cation_site_A3": 32.99, "by_element": {"Y": {"coordination": 7.9, "bond_A": 2.322, "bader_charge_e": 2.27}, "Hf": {"coordination": 6.6, "bond_A": 2.134, "bader_charge_e": 2.74}, "Si": {"coordination": 4.0, "bond_A": 1.669, "bader_charge_e": 3.3}, "O": {"coordination": 3.2, "bond_A": 2.111, "bader_charge_e": -1.38}}, "rms_shift_from_the_pure_phase_A": 0.2, "share_of_Hf_and_Zr_with_eight_bonds_of_those_that_vacancies_allow": 0.91}, "r²SCAN": {"a_b_c_A": [5.083, 5.164, 5.104]}, "PBEsol": {"a_b_c_A": [5.065, 5.132, 5.065]}, "LDA": {"a_b_c_A": [5.024, 5.072, 5.024]}, "gap_eV": {"r²SCAN+rVV10": 4.93, "r²SCAN": 4.85, "PBEsol": 4.37, "LDA": 4.36, "HSE06": 6.08}, "last_filled_and_first_empty_levels'_shifts_from_the_polar_phase_eV": {"HSE06": [-0.11, 0.37]}, "lowest_sites_found": [{"what": "anion vacancy", "bonded_sites": ["Hf", "Hf", "Hf", "Si"], "nearest_dopant_A": 2.4}]}, "non-polar orthorhombic (Pbcn)": {"search": "PET-MAD relaxed 91 starts, of which 91 kept this phase, and r²SCAN+rVV10 refined 7.", "not_found": "In r²SCAN+rVV10 it relaxed to a structure nearer to the polar phase. It ended 0.16 Å rms from the pure polar phase, with 0 atoms over 0.7 Å from its sites, and 9% of the way to another variant of it. That end lies at +3.5 meV per formula unit from the polar phase."}}, "r²SCAN+rVV10_structure_of_the_polar_phase": {"cell_A": [[10.477, 0.0, 0.0], [0.0, 10.075, 0.0], [0.0, 0.0, 10.134]], "fractional_positions": {"Y": "0.0135 0.0097 0.0002; 0.5115 0.5046 0.4963", "Hf": "0.0168 0.0054 0.5065; 0.9772 0.2305 0.2623; 0.9871 0.2421 0.7477; 0.0144 0.5108 0.9969; 0.0132 0.5123 0.5008; 0.9820 0.7452 0.2619; 0.9817 0.7424 0.7513; 0.2321 0.0092 0.2499; 0.2360 0.0087 0.7517; 0.2647 0.2454 0.9967; 0.2648 0.2374 0.4969; 0.2359 0.5090 0.7502; 0.2788 0.7459 0.9974; 0.2606 0.7397 0.4978; 0.5164 0.0140 0.9971; 0.5118 0.0039 0.4986; 0.4841 0.2443 0.2493; 0.4838 0.2424 0.7484; 0.5205 0.5108 0.9957; 0.4869 0.7419 0.2455; 0.4829 0.7412 0.7431; 0.7286 0.0098 0.2486; 0.7335 0.0097 0.7494; 0.7698 0.2451 0.9982; 0.7639 0.2430 0.5036; 0.7373 0.5105 0.2473; 0.7339 0.5103 0.7488; 0.7688 0.7452 0.9981; 0.7604 0.7420 0.4991", "Si": "0.2472 0.4877 0.2649", "O": "0.1312 0.1648 0.1355; 0.1144 0.1397 0.3804; 0.1339 0.1427 0.6257; 0.1253 0.1544 0.8720; 0.1728 0.4063 0.3884; 0.0734 0.4059 0.6674; 0.1805 0.4111 0.9264; 0.1423 0.5568 0.1613; 0.1051 0.6584 0.3942; 0.1321 0.6438 0.6356; 0.1174 0.6504 0.8919; 0.0743 0.9001 0.1853; 0.1830 0.9117 0.4321; 0.0672 0.9096 0.6816; 0.1922 0.9100 0.9260; 0.3804 0.1159 0.1245; 0.3634 0.0968 0.3746; 0.3820 0.1095 0.6221; 0.3694 0.1081 0.8742; 0.3155 0.3650 0.1809; 0.4233 0.3282 0.4214; 0.3195 0.3469 0.6686; 0.4307 0.3439 0.9267; 0.4029 0.6234 0.1089; 0.3433 0.5933 0.3480; 0.3748 0.6116 0.6205; 0.3693 0.6072 0.8679; 0.3169 0.8432 0.1764; 0.4312 0.8285 0.4279; 0.3183 0.8453 0.6735; 0.4349 0.8440 0.9227; 0.6333 0.1486 0.1230; 0.6105 0.1413 0.3732; 0.6321 0.1437 0.6233; 0.6160 0.1490 0.8741; 0.5747 0.4064 0.1739; 0.6875 0.3995 0.4133; 0.5730 0.4070 0.6881; 0.6894 0.4131 0.9306; 0.6444 0.6418 0.1221; 0.6205 0.6485 0.3672; 0.6337 0.6483 0.6262; 0.6187 0.6486 0.8730; 0.5643 0.9118 0.1752; 0.6783 0.9105 0.4280; 0.5661 0.9118 0.6783; 0.6828 0.9152 0.9304; 0.8735 0.1143 0.1334; 0.8639 0.1074 0.3769; 0.8840 0.1061 0.6256; 0.8610 0.1164 0.8706; 0.8569 0.3654 0.1668; 0.9340 0.3406 0.4302; 0.8207 0.3441 0.6756; 0.9391 0.3426 0.9241; 0.8980 0.6206 0.1226; 0.8640 0.6051 0.3756; 0.8822 0.6074 0.6233; 0.8698 0.6005 0.8743; 0.8173 0.8464 0.1784; 0.9246 0.8458 0.4301; 0.8163 0.8422 0.6771; 0.9265 0.8364 0.9192"}}, "notes_on_the_results": {"doubts": ["Of the Hf and Zr that could have eight bonds in the tetragonal cell, fewer keep them in r²SCAN (43%) than in r²SCAN+rVV10 (91%). So that cell has distorted there, and part of the difference between the functionals is one of structure."]}, "run_times": ["one phase's search with PET-MAD, and its r²SCAN+rVV10 relaxations in our DFT code, 20 runs (95 atoms): 315 to 4,171 s each on 8 vCPUs (AMD EPYC, AMD EPYC 9755, Intel Xeon).", "tighter r²SCAN+rVV10 relaxations of the phases in our DFT code, 13 runs (95 atoms): 55 to 157 s each on 8 vCPUs (AMD EPYC, Intel Xeon).", "r²SCAN+rVV10 single points in our DFT code, with a search for lower electronic states and Bader charges (95 atoms): 2,750 s on 8 vCPUs (Intel Xeon).", "the phases, bands and saddle relaxed again in r²SCAN, in our DFT code, with steps from PET-MAD (95 atoms): 3,872 s on 8 vCPUs (Intel Xeon).", "tighter r²SCAN relaxations of the phases in our DFT code (95 atoms): 1,448 s on 8 vCPUs (Intel Xeon).", "r²SCAN single points in our DFT code, with a search for lower electronic states (95 atoms): 649 s on 8 vCPUs (AMD EPYC).", "the phases, bands and saddle relaxed again in PBEsol, in our DFT code, with steps from PET-MAD (95 atoms): 1,704 s on 8 vCPUs (AMD EPYC).", "tighter PBEsol relaxations of the phases in our DFT code (95 atoms): 357 s on 8 vCPUs (Intel Xeon).", "PBEsol single points in our DFT code, with a search for lower electronic states (95 atoms): 187 s on 8 vCPUs (AMD EPYC).", "the phases, bands and saddle relaxed again in LDA, in our DFT code, with steps from PET-MAD (95 atoms): 4,195 s on 8 vCPUs (AMD EPYC).", "tighter LDA relaxations of the phases in our DFT code (95 atoms): 395 s on 8 vCPUs (Intel Xeon).", "LDA single points in our DFT code, with a search for lower electronic states (95 atoms): 196 s on 8 vCPUs (AMD EPYC).", "HSE06 single points in our DFT code, with a search for lower electronic states (95 atoms): 3,183 s on 16 vCPUs (AMD EPYC).", "r²SCAN+rVV10 single points in our DFT code, with a search for lower electronic states, 3 runs (95 atoms): 271 to 485 s each on 8 vCPUs (AMD EPYC, Intel Xeon).", "HSE06 single points in our DFT code, with a search for lower electronic states, 2 runs (95 atoms): 14 to 83 s each on one H100."]}